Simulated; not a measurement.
{"formula": "Ag2Cu2Cl5", "space_group": "P2_1/m", "property": "one free layer's structure and bands, and the energy to peel it off the crystal", "method": {"name": "r²SCAN+rVV10, with HSE06 for the gap that is marked so", "program": "dft", "known_error": "Layers with moments or a Hubbard U are all but untested against measurement, and in our tests of r²SCAN+rVV10 on others its exfoliation energies lay within the wide scatter of measurements for three crystals and 35% under the one measurement for a fourth, the gaps of 11 monolayers were on average a fifth narrower than tunnelling spectra give on a substrate (which itself narrows them), and the ionisation energies of three dichalcogenides were within 0.15 eV of the usual values on a substrate, so that with the narrow gaps their affinities came out 0.4 to 0.6 eV too large, while wide-gap BN's ionisation energy was 1.5 eV too small. Those tests were all without HSE06."}, "notes": ["The gap is called direct or indirect in the zone of the layer's magnetic cell.", "X lies along the layer's a, and Y along its b.", "The layer's values leave out spin–orbit coupling.", "The free layer keeps the order of spins that it has within the crystal, and no other was tried.", "The layer was relaxed with about 14 Å of vacuum between its images, keeping its symmetry, and wasn't tested for distortions or unstable vibrations. Its cell is converged to about 0.3% by its stress, with any steps made between relaxations in fixed cells.", "The space group and the ground state are the bulk crystal's, as are the sizes of the errors in the later notes, though their warnings about the method hold for the layer too.", "The remaining notes are on the crystal's structure and ground state.", "r²SCAN binds monovalent Cu in halides too weakly against divalent Cu and the metal, by 0.3 to 0.5 eV for each Cu atom in our tests against measurement. So it makes the real CuCl, CuBr and CuI unstable, and halides with less Cu too stable.", "Without a U, the gap in r²SCAN+rVV10 of a compound with moments on an open d shell can be several times too narrow.", "r²SCAN+rVV10 can choose the wrong magnetic order, or give one to a crystal that really has none."], "caution": "Some of these results are doubtful; see the notes after them.", "structure": {"free_layer": {"layer_group_in_its_standard_setting": "p2_1/m11", "cell": {"a": 6.405, "b": 14.117, "gamma": 90.0}, "columns": ["element", "x", "y", "height_Å", "moment_within_its_sphere_μB"], "atoms": [["Ag", 0.2579, 0.3758, -1.312, 0.0], ["Ag", 0.2579, 0.8758, -1.312, 0.0], ["Ag", 0.158, 0.1258, -0.167, -0.02], ["Ag", 0.158, 0.6258, -0.167, 0.02], ["Ag", 0.842, 0.3758, 0.167, 0.02], ["Ag", 0.842, 0.8758, 0.167, -0.02], ["Ag", 0.7421, 0.1258, 1.312, 0.0], ["Ag", 0.7421, 0.6258, 1.312, 0.0], ["Cu", 0.6447, 0.0211, -2.495, -0.32], ["Cu", 0.6447, 0.2304, -2.495, -0.32], ["Cu", 0.6447, 0.5211, -2.495, 0.32], ["Cu", 0.6447, 0.7305, -2.495, 0.32], ["Cu", 0.3553, 0.2711, 2.495, 0.32], ["Cu", 0.3553, 0.4804, 2.495, 0.32], ["Cu", 0.3553, 0.7711, 2.495, -0.32], ["Cu", 0.3553, 0.9805, 2.495, -0.32], ["Cl", 0.5418, 0.3758, -3.295, 0.0], ["Cl", 0.5418, 0.8758, -3.295, 0.0], ["Cl", 0.4263, 0.1258, -3.25, -0.06], ["Cl", 0.4263, 0.6258, -3.25, 0.06], ["Cl", 0.972, 0.0041, -1.85, -0.03], ["Cl", 0.972, 0.2474, -1.85, -0.03], ["Cl", 0.972, 0.5041, -1.85, 0.03], ["Cl", 0.972, 0.7474, -1.85, 0.03], ["Cl", 0.5, 0.0008, 0.0, -0.01], ["Cl", 0.5, 0.2508, 0.0, 0.0], ["Cl", 0.5, 0.5008, 0.0, 0.01], ["Cl", 0.5, 0.7508, 0.0, 0.0], ["Cl", 0.028, 0.2541, 1.85, 0.03], ["Cl", 0.028, 0.4974, 1.85, 0.03], ["Cl", 0.028, 0.7541, 1.85, -0.03], ["Cl", 0.028, 0.9974, 1.85, -0.03], ["Cl", 0.5737, 0.3758, 3.25, 0.06], ["Cl", 0.5737, 0.8758, 3.25, -0.06], ["Cl", 0.4582, 0.1258, 3.295, 0.0], ["Cl", 0.4582, 0.6258, 3.295, 0.0]], "relaxed_in": "r²SCAN+rVV10"}, "bulk_crystal": {"cell": {"a": 6.438, "b": 7.049, "c": 8.8, "beta": 110.36}, "sites": [["Ag", "2e", 0.3175, 0.25, 0.1585], ["Ag", "2e", 0.6542, 0.25, 0.9804], ["Cu", "4f", 0.006, 0.0479, 0.694], ["Cl", "2a", 0, 0, 0], ["Cl", "2e", 0.1381, 0.25, 0.3931], ["Cl", "2e", 0.7352, 0.25, 0.6112], ["Cl", "4f", 0.3676, 0.0067, 0.7802]], "relaxed_in": "r²SCAN+rVV10", "starting_structure": "a calculated one from the Alexandria database"}}, "values": {"exfoliation_energy_meV_per_Å2": 19.3, "exfoliation_energy_meV_per_atom": 49, "layer_band_gap_eV": 0.39, "layer_gap_is_direct": null, "layer_least_direct_gap_eV": 0.43, "layer_least_direct_gap_at": "X", "layer_band_gap_hse06_eV": 1.4, "layer_ionisation_energy_eV": 6.44, "layer_electron_affinity_eV": 6.05, "layer_magnetic_order": "antiferromagnetic", "layer_thickness_between_outermost_nuclei_Å": 6.59, "layer_strain_when_freed_percent": {"least": -0.5, "greatest": 0.1}, "layer_spacing_in_the_crystal_Å": 8.25, "shortest_contact_between_layers_Å": 3.36}, "ground_state": {"method": "r²SCAN+rVV10", "program": "dft", "energy_above_hull_meV_per_atom": 40, "magnetic_order": "antiferromagnetic"}, "notes_on_the_results": {"notes": ["The layer's gap comes out indirect, with its valence top at X and its conduction bottom at S, but by under 0.1 eV, too little for the method to settle.", "In HSE06, by the DFT code, at the same positions and without spin–orbit coupling, the layer's gap is 1.40 eV. The crystal's gap in HSE06 is 1.30 eV.", "The cell given is the layer's magnetic one, with 2 times the area of its chemical cell.", "The shortest contact between the crystal's layers is Cu–Cl, which may be partly a chemical bond, unlike those in the van der Waals crystals of our tests.", "The remaining notes are on the crystal's structure and ground state.", "The crystal's relaxation began in space group C2/m with 9 atoms in the primitive cell, and didn't keep that symmetry."]}, "run_times": {"this_property": ["r²SCAN+rVV10 single point, 10 runs (36 atoms, spin-polarised): from 33 s (15 k-points, cell with vacuum) to 2.2 min (75 k-points) on 16 vCPUs, summing to 15 min.", "r²SCAN+rVV10 relaxation in a fixed cell, 5 runs (36 atoms, 15 k-points, spin-polarised, cell with vacuum): from 70 s (3 steps) to 1.9 min (5 steps) on 16 vCPUs (Intel Xeon), summing to 7.7 min.", "r²SCAN+rVV10 single point with band energies, 3 runs (36 atoms, 15 k-points, spin-polarised, cell with vacuum): from 4.3 min (bands at 45 k-points) to 7.5 min (bands at 95 k-points) on 16 vCPUs (Intel Xeon), summing to 17 min.", "HSE06 single point with band energies, 2 runs (36 atoms, spin-polarised): 3.8 min (12 k-points, bands at 1 k-point) and 4.0 min (4 k-points, bands at 2 k-points, cell with vacuum) on 32 vCPUs (Intel Xeon).", "Together these used 15 vCPU-hours."]}}